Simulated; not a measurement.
{"formula": "BaPrMn2O6", "space_group": "P4/mmm", "property": "optical response and colour of a metal", "method": {"name": "r²SCAN+U (U = 1.7 eV on Mn)", "program": "our DFT code", "known_error": "In our tests on 21 metals, its reflectance near 633 nm missed the measured one by 4 percentage points in the median, but by 19 to 28 in copper, TiN and AuAl₂, and in an earlier test by 38 in VN."}, "notes": ["The spectrum is that of independent particles, without local fields or spin–orbit coupling. The free electrons' damping isn't calculated, but taken as 0.1 eV. The transitions between bands are smeared by 0.1 eV, and their lifetimes, which would smooth peaks and dips, are left out.", "A reflectance is a flat surface's at normal incidence, and the colour is that of its mirror reflection in daylight. They and ε are means over polarisations. The film is free-standing and has that mean ε, and the sunlight is AM1.5G. The sphere is far smaller than the wavelength, and a value for a range is a mean over photon energy. The dip is the lowest clear local minimum from 390 to 750 nm, and its place is only rough.", "These are the figures of the magnetic order that is given, and can change much with that order. The plasma energy and colour can be far off if the moments are false. The 4f electrons of Pr are held in the core, so every transition from or to them is missing.", "The lowest plasmon is taken as the first energy at which ε₁ rises through zero with an ε₂ under 2, or under 5 if that zero is sharp. The strongest peak of energy loss can lie far higher. Over 8 eV ε₁ often grazes zero, so the plasmon can be many eV wide, and another zero could have counted. Its energy hasn't been tested against measurement.", "The remaining notes are on the crystal's structure and ground state.", "Pr is calculated as trivalent, with its 4f electrons held in the core, so their moment and levels are left out. Its PAW file is pslibrary's, regenerated with an added f projector that was set by agreement with VASP.", "r²SCAN+U can choose the wrong magnetic order, or give one to a crystal that really has none."], "caution": "The crystal's structure or ground state is in some doubt; see the notes after the results.", "structure": {"cell": {"a": 3.903, "c": 7.797}, "sites": [["Ba", "1a", 0, 0, 0], ["Pr", "1b", 0, 0, 0.5], ["Mn", "2h", 0.5, 0.5, 0.2528], ["O", "1c", 0.5, 0.5, 0], ["O", "1d", 0.5, 0.5, 0.5], ["O", "4i", 0, 0.5, 0.2712]], "relaxed_in": "r²SCAN+U (U = 1.7 eV on Mn)", "starting_structure": "a calculated one from the Materials Project"}, "values": {"unscreened_plasma_energy_of_free_electrons_eV": 3.53, "polarisation_of_plasmon_and_onset": "none, as they are those of the mean ε", "lowest_plasmon_eV": 20.29, "interband_onset_eV": null, "reflectance_percent": {"450 nm": 8, "550 nm": 15, "633 nm": 21, "650 nm": 21}, "permittivity_at_633_nm": {"ε1": 1.2, "ε2": 3.6}, "dip_in_reflectance": {"wavelength_nm": 500, "reflectance_percent": 6}, "interband_ε2": {"0.5 eV": 2.8, "0.75 eV": 2.8, "1 eV": 2.9, "1.25 eV": 2.8, "1.5 eV": 3.0, "2 eV": 3.4, "3 eV": 0.96, "5 eV": 4.9}, "colour_CIELAB": {"L*": 45, "a*": 12, "b*": 19, "C*": 23}, "sunlight_absorbed_by_an_opaque_piece_percent": 69, "daylight_through_a_10_nm_film_percent": 78, "width_of_hyperbolic_range_eV": 0.0, "absorption_of_a_small_sphere_in_water_um2_per_um3": {"400 to 700 nm": 14, "700 to 1350 nm": 23}, "mean_interband_ε2_from_800_to_2500_nm": 2.9}, "ground_state": {"method": "r²SCAN+U", "program": "our DFT code", "energy_above_hull_meV_per_atom": 1, "magnetic_order_without_4f_moments": "ferromagnetic"}, "notes_on_the_results": {"notes": ["The free electrons' plasma energy is 3.53 eV (3.5 across c and 3.6 along c). The mean ε₁ first rises through zero at 1.44 eV, but with an ε₂ of 3.3 that is too damped to count as a plasmon. With such a loss a zero counts only if its width is under a fifth of its energy, and this one's width is 0.90 eV. The lowest zero that is sharp, or has little loss, is the plasmon at 20.29 eV.", "Up to 8 eV, the mean ε₂ of the transitions between bands has local peaks of 3.6 at 1.8 eV and 5.3 at 4.9 eV. It is already over 1 at 0.3 eV, the lowest energy that is looked at, so no onset is given. But it falls under 1 higher up. Counting only energies below 5 eV, it stays there longest from 2.59 eV, and that stretch ends at 3.05 eV. A clear window, in which it stays under 1 just above the plasmon, is looked for only where the plasmon lies under 5 eV.", "At 633 nm, depending on the polarisation, it reflects 20% across c and 23% along c, a contrast of 3 points.", "Between 0.5 and 5 eV, a small sphere of it in water absorbs with its most prominent peak at 1.16 eV, where its cross-section for each volume is 34 μm² per μm³ and ε is −2.8 + 3.5i for the polarisation that absorbs most. The sphere's plasmon needs ε₁ near −3.5 and a small ε₂.", "The remaining notes are on the crystal's structure and ground state.", "The Mn ions lie on a symmetry axis and, by a rough count from the net moment, may have their d level partly filled, and no run started from a Jahn–Teller distortion that alternates from ion to ion. So r²SCAN+U could have missed a gap that needs such a distortion, or an order of the orbitals or charges.", "The crystal comes out as a metal with its U, which suits insulators: a U favours moments, and an order of charges or orbitals that would open a gap can be missed."]}, "run_times": {"this_property": ["Our DFT code, r²SCAN+U single point with independent-particle optics (10 atoms, 810 k-points, 59 empty bands, spin-polarised): 20 min on 16 vCPUs (AMD EPYC)."]}}